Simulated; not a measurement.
{"formula": "Ag3Au12Sn", "space_group": "P4/mmm", "property": "relaxed structure and formation energy", "method": {"name": "r²SCAN", "program": "dft", "known_error": "On alloys and other crystals with few anions or none in our tests, it missed measured formation enthalpies by 0.05 eV per atom and volumes by 1.5% on average. Its competing phases and elements may have used any of our builds. Put on one zero, their energies agreed within 0.13 meV per atom in nine of ten, but about one magnetic run in fifty ended in another state."}, "notes": ["A learned potential took the relaxation's first steps, and DFT finished it. No distortion of lower symmetry was looked for, except any that an order of spins or orbitals brings, so the crystal may be unstable against one.", "The values with spin–orbit coupling rest on a further run, with no atom moved. All the others leave it out.", "The hull is built from a list of measured and predicted phases of these elements, in the same method. Most of those were relaxed by a learned potential and then loosely by DFT, which in a few left the potential's cell as it was.", "In our tests the cohesive energies of 22 transition metals missed by 0.4 eV per atom on average, and a compound carries its elements' errors in proportion.", "The states at the Fermi level are averaged over about 0.1 eV.", "A label such as Ag1 counts that element's sites, in the structure's order.", "The formation energy is relative to fcc Ag, fcc Au and grey Sn.", "Our list of phases has no other structure of this formula, so none was compared.", "r²SCAN puts grey tin, the reference for Sn, about 0.1 eV per atom too far below white tin, the metal (against the real difference in Mehl et al., arXiv:2010.07168). So a metal's formation energy can be about 0.1 eV too high for each Sn atom, as our fit to measured intermetallics also finds, with a wide scatter. That changes its energy above the hull only where elemental Sn is a competing phase."], "structure": {"cell": {"a": 4.151, "c": 16.537}, "sites": [["Ag", "1a", 0, 0, 0], ["Ag", "2g", 0, 0, 0.2448], ["Au", "1c", 0.5, 0.5, 0], ["Au", "1d", 0.5, 0.5, 0.5], ["Au", "2h", 0.5, 0.5, 0.245], ["Au", "4i", 0, 0.5, 0.1223], ["Au", "4i", 0, 0.5, 0.3687], ["Sn", "1b", 0, 0, 0.5]], "relaxed_in": "r²SCAN", "before_relaxation": {"source": "a calculated one from the Alexandria database", "space_group": "P4/mmm", "cell": {"a": 4.237, "c": 16.372}, "sites": [["Ag", "1a", 0, 0, 0], ["Ag", "2g", 0, 0, 0.2446], ["Au", "1c", 0.5, 0.5, 0], ["Au", "1d", 0.5, 0.5, 0.5], ["Au", "2h", 0.5, 0.5, 0.2454], ["Au", "4i", 0, 0.5, 0.1224], ["Au", "4i", 0, 0.5, 0.3687], ["Sn", "1b", 0, 0, 0.5]]}}, "values": {"formation_energy_eV_per_atom": -0.033, "energy_above_hull_meV_per_atom": 28, "cohesive_energy_eV_per_atom": 3.34, "band_gap_eV": 0.0, "states_at_fermi_level_per_eV_per_atom": 0.29, "unenhanced_sommerfeld_coefficient_mJ_per_K2_per_mol_of_atoms": 0.68, "density_g_per_cm3": 16.35, "volume_Å3_per_atom": 17.81, "magnetic_order": "none", "formation_energy_with_spin_orbit_eV_per_atom": -0.029, "band_gap_with_spin_orbit_eV": 0.0, "states_at_fermi_level_with_spin_orbit_per_eV_per_atom": 0.31, "dimensions_of_bonding": 3, "is_polar": false, "nearest_neighbours_Å": {"Ag–Au": 2.9, "Au–Au": 2.9, "Au–Sn": 2.94}, "neighbours": {"Ag1 and Ag2": "12 Au at 2.90 to 2.94 Å [cuboctahedron]", "Au1 and Au3": "8 Au at 2.90 to 2.91 Å and 4 Ag at 2.94 Å [cuboctahedron]", "Au2": "4 Sn at 2.94 Å and 8 Au at 3.00 Å [cuboctahedron]", "Au4": "4 Ag at 2.90 Å and 8 Au (4 at 2.90 and 4 at 2.94 Å) [cuboctahedron]", "Au5": "8 Au (2 at 2.91, 4 at 2.94 and 2 at 3.00 Å), 2 Ag at 2.92 Å and 2 Sn at 3.00 Å [cuboctahedron]", "Sn": "12 Au (4 at 2.94 and 8 at 3.00 Å) [cuboctahedron]"}, "lowest_mixture_of_other_formulas": [{"formula": "AgAu3", "space_group": "Pm-3m", "share_of_atoms": 0.65, "formation_energy_eV_per_atom": -0.06, "structure_is_from": "the Materials Project"}, {"formula": "AgAu8", "space_group": "I4/mmm", "share_of_atoms": 0.225, "formation_energy_eV_per_atom": -0.028, "structure_is_from": "Alexandria"}, {"formula": "AuSn", "space_group": "P6_3/mmc", "share_of_atoms": 0.125, "formation_energy_eV_per_atom": -0.13, "structure_is_from": "the Materials Project"}], "energy_above_that_mixture_meV_per_atom": 28}, "notes_on_the_results": {"notes": ["The relaxed crystal is itself among the listed phases, one from Alexandria.", "No lower state came from starting with parallel spins."]}, "run_times": {"relaxation_and_ground_state": ["The learned potential PET-MAD, first guess at the structure, which DFT may not use (16 atoms): 12 s on 4 vCPUs (AMD EPYC).", "r²SCAN single point, 4 runs (16 atoms): from 25 s to 58 s (both of those: 144 k-points, spin-polarised, light settings) on 4 vCPUs (Intel Xeon), summing to 2.7 min.", "r²SCAN single point (16 atoms, 768 k-points): 47 s on 16 vCPUs (Intel Xeon).", "r²SCAN relaxation (16 atoms, 243 k-points, 6 steps): 28 s on 16 vCPUs (Intel Xeon).", "r²SCAN single point with band energies (16 atoms, 196 k-points, bands at 102 k-points): 25 s on 16 vCPUs (Intel Xeon).", "r²SCAN single point with density of states (16 atoms, 98 k-points, 784-point k-mesh for the density of states): 18 s on 16 vCPUs (Intel Xeon).", "r²SCAN+SOC single point with density of states (16 atoms, 98 k-points, 784-point k-mesh for the density of states): 1.7 min on 16 vCPUs (Intel Xeon).", "Together these used 70 vCPU-minutes."]}}